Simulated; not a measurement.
{"formula": "KZnCrF6", "space_group": "P-31c", "property": "band gap", "method": {"name": "HSE06, without phonons or spin–orbit coupling", "program": "dft", "known_error": "In our tests on 44 magnetic insulators of 3d metals, HSE06 missed the measured gap, mostly an edge of absorption, by 0.7 eV on average, and was usually too wide."}, "notes": ["The least direct gap is taken within one spin.", "HSE06's band edges were sought on its k-mesh, at points where the ground state's bands lie at or near their edges, and where its own levels pointed to a narrower gap. So a place that symmetry doesn't fix is usually taken from those bands, and is only rough.", "Excitations within a partly filled d shell can absorb light far below this gap.", "Coordinates of k are in the reciprocal axes of the conventional cell.", "The remaining notes are on the crystal's structure and ground state.", "r²SCAN+U can choose the wrong magnetic order, or give one to a crystal that really has none."], "caution": "The crystal's structure or ground state is in some doubt; see the notes after the results.", "values": {"band_gap_eV": 5.98, "gap_type": "indirect, but nearly direct", "valence_top_at": "M", "conduction_bottom_at": "near k = (0.67, −0.33, 0.17)", "least_direct_gap_eV": 5.99, "least_direct_gap_at": "M", "sizes_of_the_largest_moments_within_atomic_spheres_μB": {"Cr": 2.44}}, "structure": {"cell": {"a": 5.266, "c": 11.407}, "sites": [["K", "2b", 0, 0, 0], ["Zn", "2c", "1/3", "2/3", 0.25], ["Cr", "2d", "2/3", "1/3", 0.25], ["F", "12i", 0.0168, 0.3802, 0.6563]], "relaxed_in": "r²SCAN+U (U = 1 eV on Cr)", "starting_structure": "a calculated one from the Alexandria database"}, "ground_state": {"method": "r²SCAN+U", "program": "dft", "energy_above_hull_meV_per_atom": 3, "band_gap_eV": 4.2, "magnetic_order": "ferromagnetic", "kind_of_order_is_decided_in_this_method": false}, "notes_on_the_results": {"notes": ["Both edges belong to the majority spin.", "The remaining notes are on the crystal's structure and ground state.", "The magnetic order is undecided, since the lowest states are too close to rank with confidence."]}, "run_times": {"this_property": ["HSE06 single point with band energies (18 atoms, 32 k-points, bands at 2 k-points, spin-polarised): 57 s on 16 vCPUs (Intel Xeon)."]}}